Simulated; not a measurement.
{"series": "Guests put into the same voids of amorphous Mo₂C, in which only the guest changes", "guest": "B", "host": "amorphous Mo₂C", "what": "One extra B atom, put in turn into each cell's roomiest void and the roomiest that lies 4.5 Å or more from that, and the lowest way that was found out of the place in which it comes to rest. That can be the site of a host atom, which it has pushed away. These are single hops, often uphill or with neighbours moving too, and not a path across the film.", "method": "Plane-wave PAW DFT in our DFT code, in neutral cells at the host's own lattice, with a Gaussian smearing of 0.1 eV and no vibrational terms. r²SCAN relaxed the atoms to about 0.025 eV/Å, and ran climbing-image elastic bands to 0.06, at the one k-point (¼, ¼, ¼) and without the program's default test that a top has only one unstable direction. Its energies are single points with a search for lower electronic states, on a shifted 2×2×2 mesh, with a smooth cutoff centred on 510 eV, and are extrapolated to no smearing. PBEsol and RPBE have the same structures, scaled to the host's volume in that functional, with no relaxation or search of their own, so a very low barrier can come out negative. They start from r²SCAN's state, or for a foreign guest from V to Ni afresh, with a moment on it.", "search": "The learned potential PET-MAD-S 1.6 let the guest fall, up to six times, to any lower state that it found within 2 Å or behind a barrier under 0.3 eV. It then pulled it in up to 16 directions until it rested in a well 2 Å or more away, and relaxed up to six of those paths. r²SCAN ran up to four of the lowest. From r²SCAN's start, another learned potential then made bands to up to 32 points around the guest, and r²SCAN ran up to three of the lowest. Where r²SCAN met a lower start, both searches proposed again from there, for up to six rounds in all. r²SCAN's lowest band from the last start that moves the guest 1.8 Å or more is given, with any that ends in a well preferred.", "definitions": "The solution energy is the cell's with the guest, less the host's and that of an atom of the guest's element. Where the host relaxed to a lower state once the guest was taken out, that state is the reference (host_settled_by_eV). The barrier is the path's top over its start, and the top over the element is the sum of those two. Any settling of the glass along the path counts in its top and end. An element's reference is its crystal, relaxed in each functional: α-rhombohedral B. A rate is (kT/h) exp(−barrier/kT), with that prefactor assumed, for a guest that is already at the start. It ignores the hop back, and so is no rate of diffusion. Neighbours lie within 0.45 Å of the sum of the two covalent radii. Charges and volumes are Bader's, and are null where the program warned of unstable basins at or beside the guest, and for Be, whose charges proved erratic. Moments are Hirshfeld's, and in a host that is otherwise no magnet a small one on the cell alone may be an artefact. atoms_near lists those within 3.6 Å of the guest, by their x, y and z from it in Å. band is at the one k-point, and gives each image's distance of the guest from its start in Å, and its energy in eV. Of the other bands, an unfinished one was usually stopped as too high, so its top is no saddle, and one to no well ends under 0.05 eV below its top. band's_warnings are the program's own codes. estimated_change_at_a_relaxed_volume_eV comes from the pressures and the bulk modulus, and isn't included in any value.", "lab_check": "This missed its check. It rests on three loose measurements of Cu's activation energy, with a mark of 25% on average. The last probably includes the energy of solution, and our mean top over the element is 58% under it. We found no value that we could use for amorphous Ta–N, Ta–Si–N, Ti–Si–N, W–N or a carbide. In 32 scored cases in metallic glasses the same barrier was on average 53% off, and too low in all. So these single hops' barriers and rates shouldn't be taken for those of long-range diffusion. No solution energy was checked.", "known_errors": "Sites differ, so in nitrides and carbides a case's mean solution energy has a standard error of about 0.24 eV (34% of its typical size), and its mean barrier one of 0.23 eV (18%). In other hosts those are 0.16 eV (26%) and 0.18 eV (16%). A missed path leaves a barrier too high, and a missed site leaves a solution energy too high and usually its barrier too low. A settling of the glass that no run exposed counts as binding, and leaves a solution energy too low. The later rounds of the search lowered the first round's top by over 0.1 eV in 161 of 791 voids. In 5% of hops the motion across the top is chiefly the host's, so the barrier of the guest's own step may differ. In 15 cases, a search twice as hard from another seed moved 90 solution energies by a mean of 0.24 eV (31% of their mean size): 22 down and 14 up by over 0.1 eV, and at worst by 2.0. It moved 88 barriers by a mean of 0.29 eV (22% of their mean size): 22 down and 24 up by over 0.1 eV, and at worst by 2.5. It moved those 15 cases' mean barriers by a mean of 0.16 eV (12% of their mean size). Going from the one k-point to the mesh moved 1309 barriers of voids and vacancies by a mean of 0.05 eV (5% of their mean size), and a 3×3×3 mesh then moved 16 voids' barriers by a mean of 0.02 eV (1% of their mean size). VASP's r²SCAN, on the same structures, differed from 23 barriers by a mean of 0.005 eV (0.5% of their mean size). The test of a top's order left 13 voids' barriers unchanged, 12 of them in metallic glasses. Three more, in trial cells of nitrides, gave no comparison, as the repeat found a lower start. No larger cell was tried.", "the_host": {"cells": "3 periodic cells with no surface, chosen from four or five for a low energy and no strong Bragg peak, though so small a cell can be partly ordered or demixed. Learned potentials quenched them from the melt (NEP89, under 1 GPa, at about 40 and 200 K/ps). The learned PET-MAD-S 1.6 annealed each briefly and kept whichever of 470 or more local disturbances, swaps of unlike atoms among them, lowered it, and r²SCAN relaxed it to about zero stress. Such a glass can still settle further, and a deposited film can be more porous, less pure or crystalline.", "atoms_in_a_cell": {"C": 36, "Mo": 72}, "in_r²SCAN_without_spin": {"density_g_cm3": 9.02, "one_cell's_rough_bulk_modulus_GPa": 280, "states_at_the_Fermi_level_per_eV_and_atom": 0.53, "mean_Bader_charges_e": {"C": -1.48, "Mo": 0.74}}}, "over_the_voids": {"solution_energy_eV": {"count": 6, "mean": {"r²SCAN": -0.09, "PBEsol": -0.24, "RPBE": -0.11}, "r²SCAN's_range": [-0.28], "r²SCAN's_standard_error": 0.09, "methods'_agreement_beyond_0.05_eV": {"on_each_member's_sign": {"agree": 4, "disagree": 0, "too_close_to_tell": 2}, "on_each_pair's_order": {"agree": 10, "disagree": 1, "too_close_to_tell": 4}}}, "barrier_eV": {"count": 6, "mean": {"r²SCAN": 0.8, "PBEsol": 0.8, "RPBE": 0.74}, "r²SCAN's_range": [0.47, 1.38], "r²SCAN's_standard_error": 0.14, "methods'_agreement_beyond_0.05_eV": {"on_each_member's_sign": {"agree": 6, "disagree": 0}, "on_each_pair's_order": {"agree": 11, "disagree": 1, "too_close_to_tell": 3}}}, "top_over_the_element_eV": {"count": 6, "mean": {"r²SCAN": 0.71, "PBEsol": 0.57, "RPBE": 0.62}, "r²SCAN's_range": [0.4, 1.13], "r²SCAN's_standard_error": 0.1, "methods'_agreement_beyond_0.05_eV": {"on_each_member's_sign": {"agree": 6, "disagree": 0}, "on_each_pair's_order": {"agree": 9, "disagree": 3, "too_close_to_tell": 3}}}}, "voids": [{"cell": 1, "solution_energy_eV": {"r²SCAN": -0.28, "PBEsol": -0.35, "RPBE": -0.28}, "barrier_eV": {"r²SCAN": 0.91, "PBEsol": 0.96, "RPBE": 0.82}, "top_over_the_element_eV": {"r²SCAN": 0.63, "PBEsol": 0.61, "RPBE": 0.54}, "end_over_start_eV": {"r²SCAN": -0.17, "PBEsol": -0.07, "RPBE": -0.18}, "log10_of_the_hop's_rate_per_s": {"100 °C": {"r²SCAN": 0.6, "PBEsol": -0.1, "RPBE": 1.8, "spread": 1.9}, "400 °C": {"r²SCAN": 6.3, "PBEsol": 6.0, "RPBE": 7.0, "spread": 1.0}}, "in_r²SCAN": {"start's_distance_from_the_void_Å": 0.1, "at_the_start": {"neighbours": {"C": {"count": 1, "shortest_Å": 1.66, "mean_Å": 1.66}, "Mo": {"count": 7, "shortest_Å": 2.27, "mean_Å": 2.43}}, "charge_e": -0.18, "volume_Å³": 7.9, "moment_μB": 0.0, "atoms_near": "C -1.03 0.87 0.97; Mo -1.79 0.98 -1.00; Mo -0.35 -1.28 -1.85; Mo 1.03 1.85 0.92; Mo 0.29 -0.43 2.26; Mo 2.10 -0.95 -0.34; C -1.48 -2.13 -0.23; Mo 1.27 1.23 -2.06; Mo 0.22 -2.65 0.80; C 2.64 1.08 -0.47; C -0.81 0.61 -2.75; Mo -2.52 -0.64 1.55; C 2.18 0.81 2.38"}, "host_atoms_displaced_over_1_Å_at_the_start": {}, "rise_in_the_cell's_pressure_on_insertion_GPa": 1.22, "estimated_change_at_a_relaxed_volume_eV": {"solution_energy": -0.02, "barrier": -0.04}, "at_the_top": {"neighbours": {"C": {"count": 1, "shortest_Å": 1.55, "mean_Å": 1.55}, "Mo": {"count": 7, "shortest_Å": 2.27, "mean_Å": 2.48}}, "charge_e": 0.04, "volume_Å³": 8.2, "moment_μB": 0.0, "atoms_near": "C 0.54 -1.22 -0.79; Mo -1.62 0.92 1.29; Mo 1.13 0.93 1.89; Mo 1.38 -1.74 0.96; Mo 0.63 0.07 -2.37; Mo -1.54 -1.77 0.82; C -0.15 2.47 0.83; Mo -0.71 2.28 -1.19; Mo -2.16 -0.30 -1.56; Mo 2.99 0.39 -0.70; C -1.53 -0.68 2.75; C -3.20 -0.36 0.25; Mo -0.43 -2.76 -1.72"}, "moving_most_across_the_top": "C, 1.6 Å from the guest", "at_the_end": {"neighbours": {"C": {"count": 1, "shortest_Å": 1.52, "mean_Å": 1.52}, "Mo": {"count": 6, "shortest_Å": 2.19, "mean_Å": 2.33}}, "charge_e": -0.05, "volume_Å³": 7.3, "moment_μB": 0.0}, "jump_Å": 2.32, "neighbours_left_behind": 6, "other_atoms_that_moved_over_1_Å": ["C 1.8"], "band": [[0.0, 0.0], [0.7, -0.01], [0.9, 0.16], [1.1, 0.3], [1.4, 0.39], [1.6], [1.7, 0.91], [2.0, 0.19], [2.2, -0.06], [2.3, -0.32]], "band's_warnings": ["neb_end_point"], "other_bands'_tops_eV": ["1.01", "1.22 (unfinished)", "1.44 (unfinished)"], "moved_with_spin": false, "rise_in_the_cell's_pressure_from_start_to_top_GPa": 0.84}}, {"cell": 1, "solution_energy_eV": {"r²SCAN": -0.24, "PBEsol": -0.4, "RPBE": -0.26}, "barrier_eV": {"r²SCAN": 0.87, "PBEsol": 1.06, "RPBE": 0.9}, "top_over_the_element_eV": {"r²SCAN": 0.63, "PBEsol": 0.66, "RPBE": 0.64}, "end_over_start_eV": {"r²SCAN": 0.76, "PBEsol": 1.02, "RPBE": 0.82}, "log10_of_the_hop's_rate_per_s": {"100 °C": {"r²SCAN": 1.1, "PBEsol": -1.4, "RPBE": 0.7, "spread": 2.5}, "400 °C": {"r²SCAN": 6.6, "PBEsol": 5.2, "RPBE": 6.4, "spread": 1.4}}, "in_r²SCAN": {"start's_distance_from_the_void_Å": 0.5, "at_the_start": {"neighbours": {"C": {"count": 1, "shortest_Å": 1.62, "mean_Å": 1.62}, "Mo": {"count": 7, "shortest_Å": 2.27, "mean_Å": 2.42}}, "charge_e": -0.2, "volume_Å³": 8.2, "moment_μB": 0.0, "atoms_near": "C -0.47 1.55 -0.05; Mo 1.96 -0.76 -0.85; Mo 0.68 -0.38 2.16; Mo -2.28 0.45 -0.25; Mo 0.07 1.17 -2.04; Mo 1.57 1.77 0.57; Mo -0.96 -2.23 0.43; Mo -0.43 -1.90 -1.98; C 1.09 -2.68 -0.62; Mo -1.01 2.10 1.90; Mo -2.03 -0.57 2.39; C -0.38 -2.15 2.49; C 1.75 0.39 -2.80; C -2.92 -1.65 0.59; C 2.35 0.91 2.36"}, "host_atoms_displaced_over_1_Å_at_the_start": {}, "rise_in_the_cell's_pressure_on_insertion_GPa": 0.95, "estimated_change_at_a_relaxed_volume_eV": {"solution_energy": -0.01, "barrier": -0.03}, "at_the_top": {"neighbours": {"Mo": {"count": 5, "shortest_Å": 2.09, "mean_Å": 2.11}}, "charge_e": -0.93, "volume_Å³": 9.7, "moment_μB": 0.0, "atoms_near": "Mo -0.66 0.77 1.83; Mo 1.62 1.33 0.02; Mo 1.18 -1.75 -0.23; Mo -1.73 -1.22 0.17; Mo -0.71 0.78 -1.85; C 1.30 1.58 2.06; C -1.38 -1.40 2.36; Mo 0.42 -2.35 2.21; Mo -1.14 -2.12 -2.20; C -0.02 -0.54 -3.23; Mo 2.08 -0.84 -2.49; C 3.23 0.57 -0.98; Mo -0.88 3.26 -0.74; C 1.32 3.10 -0.97; Mo -3.04 1.77 0.02; C -2.56 1.40 2.10"}, "moving_most_across_the_top": "C, 5.9 Å from the guest", "at_the_end": {"neighbours": {"Mo": {"count": 5, "shortest_Å": 2.09, "mean_Å": 2.12}}, "charge_e": -0.94, "volume_Å³": 9.8, "moment_μB": 0.0}, "jump_Å": 2.5, "neighbours_left_behind": 5, "other_atoms_that_moved_over_1_Å": [], "band": [[0.0, 0.0], [0.3, 0.3], [1.1, 0.46], [1.8, 0.4], [1.9, 0.6], [2.4], [2.5, 0.62]], "other_bands'_tops_eV": ["0.73", "0.73", "1.10", "1.11 (unfinished)", "1.57 (unfinished)"], "moved_with_spin": false, "rise_in_the_cell's_pressure_from_start_to_top_GPa": 0.7}}, {"cell": 2, "took_the_site_of_a_host_atom": "C", "solution_energy_eV": {"r²SCAN": -0.08, "PBEsol": -0.33, "RPBE": -0.12}, "barrier_eV": {"r²SCAN": 0.47, "PBEsol": 0.56, "RPBE": 0.48}, "top_over_the_element_eV": {"r²SCAN": 0.4, "PBEsol": 0.23, "RPBE": 0.35}, "end_over_start_eV": {"r²SCAN": 0.23, "PBEsol": 0.42, "RPBE": 0.26}, "log10_of_the_hop's_rate_per_s": {"100 °C": {"r²SCAN": 6.5, "PBEsol": 5.4, "RPBE": 6.5, "spread": 1.1}, "400 °C": {"r²SCAN": 9.6, "PBEsol": 9.0, "RPBE": 9.6, "spread": 0.6}}, "in_r²SCAN": {"start's_distance_from_the_void_Å": 1.6, "at_the_start": {"neighbours": {"C": {"count": 1, "shortest_Å": 1.74, "mean_Å": 1.74}, "Mo": {"count": 6, "shortest_Å": 2.18, "mean_Å": 2.34}}, "charge_e": -0.34, "volume_Å³": 8.8, "moment_μB": 0.0, "atoms_near": "C 0.44 1.56 0.63; Mo -1.51 1.52 -0.37; Mo 2.01 0.13 0.93; Mo 0.91 -1.95 -0.66; Mo -1.38 -0.93 -1.69; Mo 1.11 1.68 -1.37; Mo -0.95 0.33 2.35; Mo 0.29 -2.14 1.88; C 1.03 -0.32 2.77; C -1.71 -1.65 1.96; C -2.55 1.49 1.43; Mo -3.17 -0.70 0.84; C -0.65 2.82 -1.87; C -2.64 0.82 -2.09; C 0.25 -2.10 -2.79; C 2.72 0.54 -2.17; Mo -0.55 3.02 1.79"}, "host_atoms_displaced_over_1_Å_at_the_start": {"C": 1}, "estimated_change_at_a_relaxed_volume_eV": {"solution_energy": -0.01, "barrier": -0.01}, "at_the_top": {"neighbours": {"C": {"count": 1, "shortest_Å": 1.86, "mean_Å": 1.86}, "Mo": {"count": 7, "shortest_Å": 2.14, "mean_Å": 2.42}}, "charge_e": -0.51, "volume_Å³": 8.9, "moment_μB": 0.0, "atoms_near": "C 1.60 0.61 -0.75; Mo 0.21 2.13 -0.03; Mo -0.17 -2.04 0.64; Mo 0.47 -0.56 -2.11; Mo 0.79 0.17 2.12; Mo -2.40 -0.98 -0.45; Mo -2.17 1.40 0.96; C -0.30 1.90 2.00; Mo 2.44 -1.34 0.03; C -0.81 -2.23 -1.56; Mo -2.04 1.40 -1.96; C -1.71 2.88 -0.51; Mo 3.06 1.46 0.54; C 2.20 -1.80 -2.09"}, "moving_most_across_the_top": "the guest", "at_the_end": {"neighbours": {"C": {"count": 1, "shortest_Å": 1.58, "mean_Å": 1.58}, "Mo": {"count": 5, "shortest_Å": 2.16, "mean_Å": 2.2}}, "charge_e": -0.14, "volume_Å³": 7.6, "moment_μB": 0.0}, "jump_Å": 2.13, "neighbours_left_behind": 4, "other_atoms_that_moved_over_1_Å": [], "band": [[0.0, 0.0], [0.3, 0.07], [0.5, 0.21], [0.9, 0.15], [1.3, 0.06], [1.7, 0.46], [1.9, 0.34], [2.1, 0.25]], "other_bands'_tops_eV": ["0.46", "1.92 (unfinished)"], "proposed_paths_that_gave_no_band": 1, "moved_with_spin": false, "rise_in_the_cell's_pressure_from_start_to_top_GPa": 0.36}}, {"cell": 2, "solution_energy_eV": {"r²SCAN": -0.25, "PBEsol": -0.2, "RPBE": -0.22}, "barrier_eV": {"r²SCAN": 1.38, "PBEsol": 1.05, "RPBE": 1.13}, "top_over_the_element_eV": {"r²SCAN": 1.13, "PBEsol": 0.85, "RPBE": 0.91}, "end_over_start_eV": {"r²SCAN": 0.41, "PBEsol": 0.22, "RPBE": 0.32}, "log10_of_the_hop's_rate_per_s": {"100 °C": {"r²SCAN": -5.7, "PBEsol": -1.2, "RPBE": -2.3, "spread": 4.5}, "400 °C": {"r²SCAN": 2.8, "PBEsol": 5.3, "RPBE": 4.7, "spread": 2.5}}, "in_r²SCAN": {"start's_distance_from_the_void_Å": 1.4, "at_the_start": {"neighbours": {"Mo": {"count": 6, "shortest_Å": 2.06, "mean_Å": 2.23}}, "charge_e": -0.85, "volume_Å³": 9.4, "moment_μB": 0.0, "atoms_near": "Mo -2.03 0.14 0.34; Mo 1.63 -0.72 -1.22; Mo 1.05 1.85 -0.40; Mo 0.27 -1.90 1.01; Mo -0.22 0.96 2.14; Mo -1.10 0.77 -2.07; C 1.21 -0.39 2.54; C 2.86 0.79 -0.42; C 0.48 -0.47 -2.97; C 2.18 -2.15 0.18; C -2.50 -0.99 -1.53; Mo -0.72 -2.10 -2.19; C 0.68 2.76 1.61; C -0.68 -3.20 -0.43; C -2.42 2.18 -0.71; C 0.04 2.46 -2.27; C -2.57 -1.46 1.59; Mo 2.60 1.43 1.88; Mo -0.86 3.47 0.09"}, "host_atoms_displaced_over_1_Å_at_the_start": {}, "rise_in_the_cell's_pressure_on_insertion_GPa": 1.57, "estimated_change_at_a_relaxed_volume_eV": {"solution_energy": -0.03, "barrier": 0.01}, "at_the_top": {"neighbours": {"C": {"count": 1, "shortest_Å": 1.61, "mean_Å": 1.61}, "Mo": {"count": 7, "shortest_Å": 2.22, "mean_Å": 2.39}}, "charge_e": -0.02, "volume_Å³": 7.2, "moment_μB": 0.0, "atoms_near": "C -0.53 -0.44 1.46; Mo 1.08 1.91 0.35; Mo -1.06 -2.00 -0.06; C 1.10 0.95 -1.79; Mo -1.71 1.19 1.01; Mo 2.14 -0.58 -0.77; Mo -0.25 -0.57 -2.30; Mo 1.22 -1.53 1.64; Mo -0.79 1.92 -1.60; C 0.61 -2.17 -1.40; C -0.87 3.05 0.38; Mo -3.23 0.21 -0.84; Mo 0.08 0.41 3.43; C 3.20 -1.12 1.05; Mo -1.89 -1.48 2.66"}, "moving_most_across_the_top": "C, 4.2 Å from the guest", "at_the_end": {"neighbours": {"C": {"count": 1, "shortest_Å": 1.57, "mean_Å": 1.57}, "Mo": {"count": 6, "shortest_Å": 2.1, "mean_Å": 2.33}}, "charge_e": -0.07, "volume_Å³": 7.7, "moment_μB": 0.0}, "jump_Å": 3.41, "neighbours_left_behind": 5, "other_atoms_that_moved_over_1_Å": ["C 1.2"], "band": [[0.0, 0.0], [0.7, 0.4], [1.1, 0.25], [1.1, 0.52], [1.2, 0.64], [1.8, 1.09], [2.1, 1.31], [2.4, 1.18], [3.0, 0.77], [3.4, 0.48]], "other_bands'_tops_eV": ["1.31", "1.63 (unfinished)", "1.82 (unfinished)", "2.00 (unfinished)", "2.04 (unfinished)"], "moved_with_spin": false, "rise_in_the_cell's_pressure_from_start_to_top_GPa": -0.23}}, {"cell": 3, "solution_energy_eV": {"PBEsol": 0.0, "RPBE": 0.18}, "barrier_eV": {"PBEsol": 0.41, "RPBE": 0.49}, "top_over_the_element_eV": {"PBEsol": 0.41, "RPBE": 0.67}, "end_over_start_eV": {"PBEsol": 0.24, "RPBE": 0.2}, "log10_of_the_hop's_rate_per_s": {"100 °C": {"r²SCAN": 5.0, "PBEsol": 7.4, "RPBE": 6.3, "spread": 2.4}, "400 °C": {"r²SCAN": 8.8, "PBEsol": 10.1, "RPBE": 9.5, "spread": 1.3}}, "in_r²SCAN": {"start's_distance_from_the_void_Å": 1.1, "at_the_start": {"neighbours": {"C": {"count": 1, "shortest_Å": 1.58, "mean_Å": 1.58}, "Mo": {"count": 5, "shortest_Å": 2.18, "mean_Å": 2.25}}, "charge_e": 0.01, "volume_Å³": 7.2, "moment_μB": 0.0, "atoms_near": "C -0.13 -0.65 1.44; Mo -0.49 1.46 1.54; Mo -1.83 -1.24 0.06; Mo 1.95 0.87 -0.63; Mo -1.52 1.25 -1.19; Mo 0.27 -0.77 -2.19; C 0.54 1.27 -2.14; C -0.39 -2.45 -0.80; C 2.28 -1.22 -1.15; C 2.50 0.61 1.33; Mo 0.09 -2.76 1.47; C -1.78 -0.33 -2.73; Mo 1.37 -0.10 2.99; Mo 2.93 -1.47 0.94; Mo -1.77 -0.89 2.79"}, "host_atoms_displaced_over_1_Å_at_the_start": {}, "rise_in_the_cell's_pressure_on_insertion_GPa": 1.09, "estimated_change_at_a_relaxed_volume_eV": {"solution_energy": -0.01, "barrier": 0.01}, "at_the_top": {"neighbours": {"C": {"count": 1, "shortest_Å": 1.51, "mean_Å": 1.51}, "Mo": {"count": 6, "shortest_Å": 2.16, "mean_Å": 2.42}}, "charge_e": 0.47, "volume_Å³": 6.7, "moment_μB": 0.0, "atoms_near": "C -1.06 -0.24 1.04; Mo 1.19 1.28 -1.27; C 1.80 1.11 0.69; Mo 2.10 -1.02 0.25; Mo -1.30 1.79 0.81; Mo -0.64 -2.26 0.80; Mo 0.68 0.41 2.40; C 1.52 -0.76 -1.88; Mo -2.51 -0.67 -0.59; C -1.12 -1.92 -1.46; Mo -0.44 -0.36 -2.95; C -0.25 1.67 -2.75; Mo 0.75 -2.82 -1.66; Mo -2.31 1.71 -1.90; Mo -2.70 -0.47 2.26; Mo 1.15 3.24 1.02"}, "moving_most_across_the_top": "the guest", "at_the_end": {"neighbours": {"C": {"count": 2, "shortest_Å": 1.56, "mean_Å": 1.6}, "Mo": {"count": 5, "shortest_Å": 2.2, "mean_Å": 2.31}}, "charge_e": 0.61, "volume_Å³": 5.8, "moment_μB": 0.0}, "jump_Å": 2.36, "neighbours_left_behind": 4, "other_atoms_that_moved_over_1_Å": [], "band": [[0.0, 0.0], [0.5, 0.35], [1.1, 0.61], [1.4, 0.36], [1.5, 0.45], [1.9, 0.4], [2.4, 0.19]], "other_bands'_tops_eV": ["0.61", "0.61", "0.75", "0.77 (unfinished)", "1.05 (unfinished)"], "moved_with_spin": false, "rise_in_the_cell's_pressure_from_start_to_top_GPa": -0.38}}, {"cell": 3, "solution_energy_eV": {"r²SCAN": 0.01, "PBEsol": -0.15, "RPBE": 0.02}, "barrier_eV": {"PBEsol": 0.8, "RPBE": 0.62}, "top_over_the_element_eV": {"r²SCAN": 0.61, "PBEsol": 0.65, "RPBE": 0.63}, "end_over_start_eV": {"r²SCAN": -0.02, "PBEsol": 0.1, "RPBE": -0.02}, "log10_of_the_hop's_rate_per_s": {"100 °C": {"r²SCAN": 4.9, "PBEsol": 2.1, "RPBE": 4.6, "spread": 2.8}, "400 °C": {"r²SCAN": 8.7, "PBEsol": 7.2, "RPBE": 8.5, "spread": 1.5}}, "in_r²SCAN": {"start's_distance_from_the_void_Å": 0.4, "at_the_start": {"neighbours": {"C": {"count": 1, "shortest_Å": 1.66, "mean_Å": 1.66}, "Mo": {"count": 6, "shortest_Å": 2.17, "mean_Å": 2.29}}, "charge_e": -0.26, "volume_Å³": 8.0, "moment_μB": 0.0, "atoms_near": "C 1.39 0.68 0.59; Mo -1.76 1.28 -0.12; Mo 0.95 1.36 -1.42; Mo 0.46 -0.55 2.10; Mo 2.00 -1.05 -0.48; Mo -0.36 -0.70 -2.23; Mo -1.23 -2.15 0.43; C 0.98 -2.30 0.92; Mo 0.78 2.60 1.15; C -1.52 -1.45 2.54; C 1.38 -2.07 -2.27; Mo -2.90 -0.68 -1.59; C -1.57 -2.50 -1.67; Mo 0.60 -3.40 -0.89; C -1.36 3.22 0.77; Mo -1.75 0.66 3.05"}, "host_atoms_displaced_over_1_Å_at_the_start": {}, "rise_in_the_cell's_pressure_on_insertion_GPa": 0.86, "estimated_change_at_a_relaxed_volume_eV": {"solution_energy": -0.01, "barrier": -0.04}, "at_the_top": {"neighbours": {"C": {"count": 1, "shortest_Å": 1.58, "mean_Å": 1.58}, "Mo": {"count": 5, "shortest_Å": 2.1, "mean_Å": 2.3}}, "charge_e": 0.01, "volume_Å³": 7.8, "moment_μB": 0.0, "atoms_near": "C 1.49 -0.20 -0.47; Mo 0.68 -1.73 0.99; Mo -1.71 0.44 -1.29; Mo 0.91 1.99 -0.10; Mo -1.62 -0.25 1.74; Mo 0.87 0.39 -2.47; C -1.34 2.46 -0.52; Mo 0.74 0.89 2.69; C -1.45 -2.36 1.33; C 2.31 -0.39 2.15; C -3.19 0.11 0.38; Mo 2.04 -1.86 -1.73; Mo -0.99 2.63 1.69; C 0.90 -3.20 -0.40; Mo -1.26 -3.10 -0.74"}, "moving_most_across_the_top": "the guest", "at_the_end": {"neighbours": {"C": {"count": 1, "shortest_Å": 1.64, "mean_Å": 1.64}, "Mo": {"count": 6, "shortest_Å": 2.15, "mean_Å": 2.24}}, "charge_e": -0.32, "volume_Å³": 7.5, "moment_μB": 0.0}, "jump_Å": 2.4, "neighbours_left_behind": 4, "other_atoms_that_moved_over_1_Å": [], "band": [[0.0, 0.0], [0.4, 0.12], [1.0, 0.41], [1.5, 0.55], [1.9, 0.38], [2.2, 0.09], [2.4, -0.08]], "other_bands'_tops_eV": ["0.55", "0.71 (unfinished)", "0.78 (unfinished)", "0.80 (unfinished)", "1.19 (unfinished)"], "moved_with_spin": false, "rise_in_the_cell's_pressure_from_start_to_top_GPa": 0.96}}], "run_times": ["a search for paths on the learned potential PET-MAD-S 1.6 (109 atoms): 2,522 s on 16 vCPUs (AMD EPYC).", "r²SCAN relaxations and elastic bands in our DFT code, for a guest in a void, 14 runs (109 atoms): 27 to 107 s each on one H100.", "searches for saddles and their ends with a learned potential, and not DFT, 7 runs (109 atoms): 53 to 114 s each on one shared H100.", "searches for lower electronic states, and single points in r²SCAN, PBEsol and RPBE, in our DFT code, 8 runs (108 to 109 atoms): 29 to 86 s each on one H100.", "a search for paths on the learned potential PET-MAD-S 1.6 (109 atoms): 1,848 s on 4 vCPUs (AMD EPYC).", "r²SCAN relaxation of an element's crystal in our DFT code (12 atoms): 8 s on 8 vCPUs (AMD EPYC).", "PBEsol relaxation of an element's crystal in our DFT code (12 atoms): 7 s on 8 vCPUs (AMD EPYC).", "RPBE relaxation of an element's crystal in our DFT code (12 atoms): 7 s on 8 vCPUs (AMD EPYC).", "searches for lower electronic states, and single points in r²SCAN, PBEsol and RPBE, in our DFT code (108 atoms): 27 s on one H200."]}